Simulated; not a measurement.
{"material": "amorphous SiO₂/largely crystalline HfO₂ with an oxide layer of 50% Ce and 50% Te", "family": "dipole layers between amorphous silica and largely crystalline hafnia", "design": {"dopant": "Ce", "codopant": "Te", "share": 50}, "added_cations_1e14_per_cm2": {"Ce": 3.63, "Te": 3.63}, "method": "Learned potentials made this structure. NEP89 quenched the two films, and PET-MAD relaxed them, and then, with every mass set to 25 u, melted the middle of the stack at 5000 K, held it at 3200 K for 4.5 ps, cooled it to 1400 K in 9 ps and then to 100 K, and relaxed it. r²SCAN at 500 eV (PAW, Γ point, dipole correction) then relaxed it for up to 12 steps, towards 0.12 eV/Å. Atoms tagged 0 stayed where the potentials put them, and those tagged 2 moved as one body. The undoped stacks' and crystalline oxides' values were calculated beforehand in the DFT code, with the same PAW files. A threshold shift is the vacuum step of a blank, which is the same stack with a layer of HfO₂, less this stack's.", "check_against_measurements": "This method missed its check: for six elements, differences between mean shifts were 0.32 V off, where 0.25 was allowed and predicting no change gives 0.44. That supports a large change's direction, and not its size. The other quantities are unchecked. No measured shift was compared for Ce. No measured shift was compared for Te.", "limits": "There is no silicon channel, gate metal or fixed charge, and the layer was put at the interface by hand. The potentials have no explicit long-range electrostatics. PET-MAD's energies favour large dipoles more than r²SCAN's do, so it probably exaggerates differences between layers. The slab's free faces can set its gap. The melt's height is fixed by an assumed volume for each oxide, which the added thickness mostly repeats.", "note": "This is one small glass. Its step scatters from glass to glass by 0.6 to 1.2 V, depending on the layer, so only the mean of many is a prediction. A state's shares are as the DFT code divides it among the atoms, and another division would give other shares.", "zero_of_the_shifts": "The blank only adds HfO₂ to HfO₂, which should shift nothing, yet its vacuum step lies 0.26 ± 0.05 V from that of the stack with no layer, for an unknown cause. So the zero of these shifts is unsure by about that much, and those from the blank were mostly more negative than the measured ones.", "threshold_shift_of_all_cells_V": {"mean": -0.607, "standard_error": 0.07, "cells": 121, "mean_from_the_stack_with_no_layer": -0.352}, "r2SCAN": {"vacuum_step_hafnia_less_silica_eV": -0.71, "slab_gap_eV": 1.323, "highest_filled_state_shares": {"O": 0.95, "Si": 0.0, "Hf": 0.04, "Ce": 0.0, "Te": 0.0}, "lowest_empty_state_shares": {"O": 0.04, "Si": 0.0, "Hf": 0.0, "Ce": 0.96, "Te": 0.0}, "threshold_shift_V": -0.98, "largest_force_left_eV_per_angstrom": 0.071, "dopants": {"Ce": {"effective_coordination_number": 5.42, "oxygen_bond_angstrom": 2.263, "share_of_its_oxygens_on_Si": 0.5, "share_of_its_oxygens_on_Hf": 0.55}, "Te": {"effective_coordination_number": 2.95, "oxygen_bond_angstrom": 1.874, "share_of_its_oxygens_on_Si": 0.08, "share_of_its_oxygens_on_Hf": 0.58}}, "Si_O_Si_bridges": 41, "oxygens_on_one_Si": 16, "O_O_bonds": 0}, "structure_from_the_learned_potentials": {"cell_angstrom": [10.5, 10.5, 30.0], "elements": "O O O O O O O O O Si O O Si Si O Si Si Si O O O O O O O Si O O O O O Si O O O O O O O O O O Si Si Si O Si O O O Si O O O Si Si O O Si Si Si O Si O Si Si O O Si O Si Si O Hf O O O O O O O Hf Hf O O O Hf Hf O Hf O O O Hf Hf O Hf O O O Hf O O O O O O Hf O O O O Hf O O Hf O Hf Hf O O O O Hf O Hf O O O O O Hf O Hf Hf O Hf Hf O Hf O Hf O O O Ce O Ce O Te O O Te Te O O O O O Ce O O O O O O Te Ce", "tags": "100100010010101110101101110110001101111000110010000000101110111110110000222121121221112121122211111112121211212221111122122112111222221221222122111111111111111111111111", "positions_angstrom": [[10.083, 2.778, 11.096], [7.977, 2.748, 7.006], [0.426, 9.484, 7.588], [2.38, 9.348, 12.443], [2.584, 2.646, 5.878], [4.185, 0.449, 6.339], [9.515, 9.741, 5.401], [1.589, 5.696, 10.053], [2.039, 4.202, 7.904], [7.746, 1.691, 8.201], [10.331, 9.414, 12.249], [6.371, 1.012, 7.744], [2.392, 0.98, 9.576], [0.568, 9.525, 5.962], [8.425, 3.33, 16.005], [5.346, 5.161, 9.854], [1.501, 5.642, 11.714], [9.56, 9.828, 8.376], [6.129, 10.35, 10.61], [1.297, 8.131, 5.464], [8.486, 6.12, 10.3], [3.918, 0.55, 9.893], [8.597, 4.931, 5.764], [7.892, 8.282, 11.684], [7.71, 2.234, 9.745], [1.16, 2.69, 11.524], [0.085, 3.268, 6.376], [0.239, 3.432, 14.369], [5.97, 6.386, 10.812], [8.351, 9.051, 7.62], [9.152, 0.88, 8.206], [5.559, 10.349, 6.997], [2.104, 2.403, 10.247], [7.846, 5.145, 18.328], [2.138, 6.81, 7.64], [1.381, 10.397, 10.242], [9.51, 9.218, 9.84], [8.964, 5.728, 16.133], [1.237, 1.284, 12.42], [9.245, 4.48, 8.348], [2.243, 1.184, 8.03], [7.773, 6.522, 7.715], [7.475, 6.69, 11.461], [3.441, 8.153, 12.097], [9.147, 3.828, 6.84], [1.614, 5.299, 5.581], [8.862, 4.335, 17.246], [8.038, 7.598, 5.378], [1.598, 0.23, 5.628], [6.657, 4.666, 8.975], [1.607, 3.85, 6.386], [4.051, 5.562, 8.898], [10.165, 6.702, 6.744], [6.602, 9.758, 5.857], [8.61, 2.11, 11.166], [1.216, 6.734, 6.305], [4.89, 1.876, 13.166], [4.514, 8.304, 13.321], [4.907, 9.688, 9.826], [2.69, 1.112, 6.461], [5.783, 1.896, 19.73], [2.714, 6.698, 12.123], [8.957, 9.445, 11.329], [4.102, 8.511, 10.632], [1.188, 10.226, 11.858], [8.066, 5.465, 8.896], [4.907, 3.873, 10.723], [8.59, 0.518, 11.498], [8.619, 6.443, 6.342], [5.19, 9.317, 8.229], [2.451, 5.576, 8.652], [8.099, 9.102, 6.008], [5.638, 3.884, 22.804], [4.169, 7.385, 24.191], [2.873, 2.138, 24.566], [7.031, 5.585, 20.88], [5.315, 9.134, 24.617], [9.56, 9.028, 20.637], [1.83, 0.246, 18.938], [8.168, 3.886, 22.614], [3.696, 0.296, 15.033], [6.755, 5.634, 23.095], [1.504, 2.138, 23.092], [8.609, 8.081, 15.141], [1.84, 2.12, 20.948], [10.426, 4.575, 17.769], [1.506, 9.136, 23.089], [3.187, 3.934, 20.595], [0.066, 2.134, 24.618], [3.151, 0.394, 20.463], [7.092, 0.848, 19.055], [2.874, 9.139, 24.564], [2.872, 5.641, 24.565], [4.168, 0.385, 24.194], [8.096, 3.781, 20.249], [6.912, 2.041, 21.034], [5.862, 5.765, 18.945], [0.472, 1.97, 16.847], [1.761, 9.125, 20.919], [1.973, 4.005, 19.051], [4.71, 2.129, 15.086], [2.918, 7.386, 22.607], [9.465, 2.218, 20.702], [5.313, 5.634, 24.617], [4.349, 5.576, 20.379], [8.123, 5.638, 24.571], [9.351, 0.294, 15.246], [8.264, 7.495, 17.175], [0.388, 3.887, 22.805], [7.004, 9.313, 20.883], [0.389, 7.387, 22.804], [0.067, 9.136, 24.617], [9.419, 7.386, 24.197], [9.737, 7.254, 18.807], [7.249, 9.286, 17.442], [0.689, 5.7, 19.222], [4.799, 0.604, 19.087], [3.267, 7.46, 20.411], [4.167, 3.884, 24.195], [8.169, 0.386, 22.612], [1.837, 5.683, 20.991], [8.125, 2.138, 24.572], [8.17, 7.385, 22.613], [0.492, 9.126, 19.157], [9.605, 5.342, 20.496], [6.756, 2.137, 23.097], [4.369, 2.261, 20.637], [1.818, 7.419, 18.967], [6.326, 6.539, 16.703], [2.918, 0.387, 22.608], [5.64, 0.387, 22.805], [9.421, 0.385, 24.195], [0.39, 0.386, 22.801], [1.504, 5.638, 23.091], [5.941, 9.256, 19.16], [5.315, 2.135, 24.621], [6.756, 9.136, 23.094], [8.496, 0.393, 20.526], [5.642, 7.385, 22.804], [9.418, 3.886, 24.198], [8.124, 9.139, 24.57], [8.544, 7.155, 20.532], [2.916, 3.887, 22.61], [0.066, 5.637, 24.619], [10.222, 8.782, 17.051], [9.165, 4.942, 14.051], [6.147, 3.435, 19.201], [5.652, 1.981, 11.313], [4.448, 4.961, 17.62], [1.208, 1.991, 15.129], [8.784, 2.937, 18.41], [4.735, 7.577, 18.861], [10.184, 9.098, 15.173], [4.179, 8.982, 15.17], [0.145, 5.911, 12.561], [9.707, 0.303, 18.837], [6.183, 1.342, 16.13], [7.678, 5.914, 12.862], [2.848, 2.874, 15.529], [8.07, 1.153, 16.915], [2.549, 8.26, 15.493], [7.613, 2.828, 12.185], [1.797, 4.044, 12.105], [4.297, 9.203, 20.659], [5.497, 4.055, 15.184], [7.186, 7.443, 19.091], [4.834, 5.632, 15.926], [0.506, 2.218, 19.002]]}, "structure_after_r2SCAN": {"cell_angstrom": [10.5, 10.5, 30.0], "elements": "O O O O O O O O O Si O O Si Si O Si Si Si O O O O O O O Si O O O O O Si O O O O O O O O O O Si Si Si O Si O O O Si O O O Si Si O O Si Si Si O Si O Si Si O O Si O Si Si O Hf O O O O O O O Hf Hf O O O Hf Hf O Hf O O O Hf Hf O Hf O O O Hf O O O O O O Hf O O O O Hf O O Hf O Hf Hf O O O O Hf O Hf O O O O O Hf O Hf Hf O Hf Hf O Hf O Hf O O O Ce O Ce O Te O O Te Te O O O O O Ce O O O O O O Te Ce", "tags": "100100010010101110101101110110001101111000110010000000101110111110110000222121121221112121122211111112121211212221111122122112111222221221222122111111111111111111111111", "positions_angstrom": [[10.132, 2.765, 11.03], [7.977, 2.748, 7.006], [0.426, 9.484, 7.588], [2.392, 9.329, 12.426], [2.584, 2.646, 5.878], [4.185, 0.449, 6.339], [9.515, 9.741, 5.401], [1.575, 5.692, 10.029], [2.039, 4.202, 7.904], [7.746, 1.691, 8.201], [10.346, 9.413, 12.199], [6.371, 1.012, 7.744], [2.423, 0.975, 9.569], [0.568, 9.525, 5.962], [8.321, 2.974, 15.723], [5.347, 5.172, 9.848], [1.483, 5.622, 11.684], [9.56, 9.828, 8.376], [6.157, 10.338, 10.575], [1.297, 8.131, 5.464], [8.477, 6.133, 10.293], [3.95, 0.552, 9.88], [8.597, 4.931, 5.764], [7.888, 8.29, 11.69], [7.724, 2.24, 9.749], [1.201, 2.693, 11.495], [0.085, 3.268, 6.376], [0.176, 3.158, 14.122], [5.954, 6.427, 10.761], [8.351, 9.051, 7.62], [9.152, 0.88, 8.206], [5.559, 10.349, 6.997], [2.153, 2.402, 10.227], [7.716, 4.798, 18.022], [2.138, 6.81, 7.64], [1.412, 10.368, 10.193], [9.492, 9.223, 9.837], [8.868, 5.354, 15.879], [1.292, 1.26, 12.338], [9.245, 4.48, 8.348], [2.243, 1.184, 8.03], [7.773, 6.522, 7.715], [7.452, 6.706, 11.441], [3.442, 8.125, 12.08], [9.147, 3.828, 6.84], [1.614, 5.299, 5.581], [8.744, 3.959, 16.984], [8.038, 7.598, 5.378], [1.598, 0.23, 5.628], [6.657, 4.666, 8.975], [1.607, 3.85, 6.386], [4.051, 5.562, 8.898], [10.165, 6.702, 6.744], [6.602, 9.758, 5.857], [8.655, 2.12, 11.154], [1.216, 6.734, 6.305], [4.852, 1.594, 13.05], [4.532, 8.23, 13.287], [4.915, 9.678, 9.822], [2.69, 1.112, 6.461], [5.676, 1.535, 19.411], [2.679, 6.691, 12.102], [8.946, 9.456, 11.325], [4.103, 8.508, 10.62], [1.217, 10.198, 11.805], [8.066, 5.465, 8.896], [4.937, 3.884, 10.74], [8.586, 0.534, 11.5], [8.619, 6.443, 6.342], [5.19, 9.317, 8.229], [2.451, 5.576, 8.652], [8.099, 9.102, 6.008], [5.551, 3.52, 22.494], [4.082, 7.02, 23.881], [2.786, 1.773, 24.256], [6.929, 5.234, 20.575], [5.228, 8.77, 24.307], [9.473, 8.662, 20.33], [1.73, -0.098, 18.637], [8.081, 3.521, 22.304], [3.535, 0.099, 14.937], [6.668, 5.27, 22.784], [1.417, 1.773, 22.781], [8.674, 7.684, 14.862], [1.755, 1.763, 20.638], [10.311, 4.184, 17.502], [1.418, 8.772, 22.779], [3.097, 3.568, 20.292], [-0.021, 1.77, 24.308], [3.057, 0.033, 20.155], [6.982, 0.47, 18.752], [2.787, 8.774, 24.254], [2.785, 5.276, 24.255], [4.081, 0.02, 23.884], [7.982, 3.436, 19.979], [6.812, 1.677, 20.716], [5.746, 5.403, 18.641], [0.265, 1.616, 16.581], [1.69, 8.764, 20.606], [1.877, 3.649, 18.752], [4.588, 1.912, 14.968], [2.832, 7.022, 22.296], [9.364, 1.863, 20.417], [5.226, 5.269, 24.306], [4.248, 5.212, 20.065], [8.036, 5.273, 24.26], [9.236, -0.112, 14.955], [8.169, 7.145, 16.879], [0.301, 3.522, 22.494], [6.922, 8.929, 20.57], [0.302, 7.022, 22.494], [-0.02, 8.772, 24.307], [9.332, 7.021, 23.886], [9.626, 6.886, 18.497], [7.188, 8.941, 17.13], [0.586, 5.345, 18.921], [4.688, 0.248, 18.765], [3.163, 7.1, 20.099], [4.08, 3.519, 23.884], [8.082, 0.021, 22.302], [1.742, 5.325, 20.674], [8.038, 1.773, 24.261], [8.083, 7.02, 22.302], [0.404, 8.785, 18.856], [9.498, 4.976, 20.184], [6.669, 1.772, 22.786], [4.276, 1.889, 20.342], [1.713, 7.06, 18.66], [6.254, 6.255, 16.318], [2.831, 0.022, 22.298], [5.553, 0.022, 22.494], [9.334, 0.02, 23.885], [0.303, 0.021, 22.49], [1.417, 5.273, 22.78], [5.837, 8.889, 18.866], [5.228, 1.77, 24.311], [6.669, 8.771, 22.784], [8.393, 0.034, 20.226], [5.555, 7.02, 22.493], [9.331, 3.521, 23.888], [8.037, 8.774, 24.259], [8.431, 6.81, 20.22], [2.829, 3.522, 22.3], [-0.021, 5.272, 24.309], [10.173, 8.492, 16.808], [9.048, 4.663, 13.815], [6.019, 3.083, 18.9], [5.682, 1.969, 11.282], [4.393, 4.639, 17.243], [1.1, 1.718, 14.929], [8.639, 2.583, 18.137], [4.625, 7.212, 18.541], [10.185, 8.765, 14.94], [4.192, 8.856, 15.148], [0.091, 5.825, 12.47], [9.611, -0.033, 18.564], [6.038, 1.092, 15.973], [7.58, 5.868, 12.802], [2.694, 2.641, 15.382], [8.012, 0.806, 16.641], [2.648, 7.984, 15.472], [7.734, 2.892, 12.205], [1.848, 4.043, 12.071], [4.218, 8.84, 20.336], [5.384, 3.818, 14.825], [7.067, 7.088, 18.777], [4.732, 5.393, 15.582], [0.396, 1.883, 18.747]]}, "run_times": ["melt and quench of 2 cells with the learned potential PET-MAD, 64 runs (168 atoms): 3,313 to 7,117 s each on 4 vCPUs (AMD EPYC).", "r²SCAN relaxation, 127 runs (168 atoms): 425 to 18,325 s each on 16 vCPUs (AMD EPYC, Intel Xeon).", "HSE06 single point, 4 runs (168 atoms): 764 to 3,109 s each on 16 vCPUs (AMD EPYC, Intel Xeon)."]}